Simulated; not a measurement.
{"formula": "YNp5P6", "space_group": "C2/m", "property": "relaxed structure and formation energy", "method": {"name": "r²SCAN", "program": "dft", "known_error": "On compounds of Pa to Cm in our tests, with or without rVV10, it missed over 50 measured formation enthalpies by 0.07 to 0.08 eV per atom and 147 volumes by 2.2% on average."}, "notes": ["A learned potential took the relaxation's first steps, and DFT finished it. No distortion of lower symmetry was looked for, except any that an order of spins or orbitals brings, so the crystal may be unstable against one.", "The values with spin–orbit coupling rest on a further run, with no atom moved and the spins started along c. All the others leave it out. With Pa to Cm we haven't tested the coupling's effect on the formation energy against measurement, and it can differ much between functionals and between programs.", "The hull is built from a list of measured and predicted phases of these elements, in the same method. Most of those were relaxed by a learned potential and then loosely by DFT, which in a few left the potential's cell as it was.", "In our tests the cohesive energies of 22 transition metals missed by 0.4 eV per atom on average, and a compound carries its elements' errors in proportion.", "In our tests the cohesive energies of Th to Cm missed by up to 1 eV per atom.", "The states at the Fermi level are averaged over about 0.1 eV.", "A label such as Np1 counts that element's sites, in the structure's order.", "Our list of phases has no other structure of this formula, so none was compared.", "A partly filled 5f shell has several states in r²SCAN, and a calculation can end in one that is up to 0.1 eV per atom above the lowest, with another gap and another ranking of the magnetic orders. In our tests, r²SCAN's volumes for metals with moments on uranium, plutonium or americium ran from 6% too small to 15% too large.", "The moments on neptunium are the spins alone, without the orbital moment, which opposes the spin and is usually as large or larger. The real moments on neptunium, and their order, may be quite different, and in many such metals they vanish.", "Neptunium has no stable isotope, so this crystal is radioactive.", "DFT can miss strong correlation in the 5f bands of neptunium, so the real states at the Fermi level may be quite different.", "r²SCAN can give a metal moments that are too large, or that the real one lacks, and can choose the wrong order."], "values": {"formation_energy_eV_per_atom": -1.61, "energy_above_hull_meV_per_atom": 0, "cohesive_energy_eV_per_atom": 5.46, "band_gap_eV": 0.0, "states_at_fermi_level_per_eV_per_atom": 0.23, "unenhanced_sommerfeld_coefficient_mJ_per_K2_per_mol_of_atoms": 0.54, "density_g_per_cm3": 8.48, "volume_Å3_per_atom": 23.83, "magnetic_order": "ferromagnetic", "kind_of_order_is_decided_in_this_method": true, "net_moment_μB_per_formula_unit": 19.45, "formation_energy_with_spin_orbit_eV_per_atom": -1.57, "band_gap_with_spin_orbit_eV": 0.0, "states_at_fermi_level_with_spin_orbit_per_eV_per_atom": 0.32, "dimensions_of_bonding": 3, "is_polar": false, "nearest_neighbours_Å": {"Np–P": 2.87, "Y–P": 2.87}, "neighbours": {"Y": "6 P at 2.87 Å [YP₆ octahedron]", "Np1": "6 P at 2.88 Å [NpP₆ octahedron]", "Np2": "6 P (4 at 2.87 and 2 at 2.88 Å) [NpP₆ octahedron]", "Np3": "6 P (4 at 2.88 and 2 at 2.89 Å) [NpP₆ octahedron]", "P1": "1 Y at 2.87 Å and 5 Np at 2.88 Å", "P2": "5 Np (2 at 2.87, 2 at 2.88 and 1 at 2.89 Å) and 1 Y at 2.87 Å"}, "lowest_mixture_of_other_formulas": [{"formula": "NpP", "space_group": "Fm-3m", "share_of_atoms": 0.833, "formation_energy_eV_per_atom": -1.476, "structure_is_from": "the Materials Project"}, {"formula": "YP", "space_group": "Fm-3m", "share_of_atoms": 0.167, "formation_energy_eV_per_atom": -1.872, "structure_is_from": "the Materials Project"}]}, "structure": {"cell": {"a": 6.973, "b": 12.302, "c": 7.087, "beta": 109.84}, "sites": [["Y", "2a", 0, 0, 0], ["Np", "2d", 0, 0.5, 0.5], ["Np", "4g", 0, 0.3326, 0], ["Np", "4h", 0, 0.166, 0.5], ["P", "4i", 0.2505, 0, 0.7509], ["P", "8j", 0.2499, 0.3338, 0.7509]], "relaxed_in": "r²SCAN", "before_relaxation": {"source": "a calculated one from the Alexandria database", "left_out_as_compressed": true, "compared_with": "the relaxed cell, which is over 3% larger"}}, "notes_on_the_results": {"notes": ["Through its 6 P, Y shares edges with 12 Np, and corners with 6 Np. Through their 6 P, Np1 and Np3 each share edges with 2 Y and 10 Np, and corners with 2 Y and 4 Np (Np–P–Np 180°). Through its 6 P, Np2 shares edges with 3 Y and 9 Np, and corners with 6 Np (Np–P–Np 180°).", "The formation energy is relative to hcp Y (ferromagnetic in r²SCAN, unlike the real metal; the moments lower that metal by about 40 meV per Y atom), α-Np and black P (measured enthalpies usually start from red P or else from white P, which lies higher)."]}, "run_times": {"relaxation_and_ground_state": ["The learned potential PET-OMat, first guess at the structure, which DFT may not use (12 atoms): 8 s on 4 vCPUs (AMD EPYC).", "r²SCAN single point (12 atoms, 36 k-points, spin-polarised): 2.7 min on 4 vCPUs (AMD EPYC).", "r²SCAN single point, 37 runs (spin-polarised): from 23 s (12 atoms, 5×5×5 k-mesh, light settings) to 34 min (24 atoms, 72 k-points, light settings) on 16 vCPUs, summing to 3.8 h.", "r²SCAN single point (24 atoms, 144 k-points, spin-polarised): 47 min on 32 vCPUs (Intel Xeon).", "r²SCAN relaxation, with its SCF unconverged, 7 runs (spin-polarised): from 72 s (12 atoms, 180 k-points) to 35 min (24 atoms, 144 k-points) on 16 vCPUs, summing to 57 min.", "r²SCAN relaxation, 3 runs (spin-polarised): from 5.0 min (12 atoms, 288 k-points, 5 steps) to 38 min (12 atoms, 180 k-points, 9 steps) on 16 vCPUs, summing to 59 min.", "r²SCAN relaxation, 6 runs (24 atoms, spin-polarised): from 16 min (90 k-points, 5 steps) to 79 min (80 k-points, 6 steps) on 32 vCPUs, summing to 3.6 h.", "r²SCAN single point, with its SCF unconverged, 3 runs (24 atoms, spin-polarised): from 5.5 min (60 k-points, light settings) to 20 min (144 k-points) on 16 vCPUs (Intel Xeon), summing to 31 min.", "r²SCAN single point with band energies (12 atoms, 288 k-points, bands at 222 k-points, spin-polarised): 1.9 min on 16 vCPUs (AMD EPYC).", "r²SCAN single point with density of states (12 atoms, 80 k-points, 640-point k-mesh for the density of states, spin-polarised): 46 s on 16 vCPUs (AMD EPYC).", "r²SCAN+SOC single point with density of states (12 atoms, 80 k-points, 640-point k-mesh for the density of states): 13 min on 16 vCPUs (AMD EPYC).", "Together these used 246 vCPU-hours."]}}